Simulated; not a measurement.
{"formula": "CuAuF6", "space_group": "P2_1/c", "property": "magnetic ground state among collinear orders", "method": {"name": "r²SCAN+U (U = 3 eV on Cu)", "program": "dft", "known_error": "It can choose the wrong order, or give one to a crystal that really has none, and on three antiferromagnets of divalent Cu in our tests, r²SCAN with a U made the strongest coupling 1.3 to 1.9 times the measured one. Its competing phases and elements may have used any of our builds. Put on one zero, their energies agreed within 0.13 meV per atom in nine of ten, but about one magnetic run in fifty ended in another state."}, "notes": ["The moments are spins alone, and a site's is that within a sphere whose radius is about 0.4 of its atom's shortest bond.", "A label such as F2 counts that element's sites, in the structure's order.", "The values with spin–orbit coupling rest on a further run, with no atom moved and the spins started along c. All the others leave it out.", "Where Cu is beyond divalent, the gap and the moments can be false: r²SCAN with a U gave both to LaCuO₃, whose films are paramagnetic metals (Wang et al., arXiv:2504.07369, 2025)."], "caution": "Some of these results are doubtful; see the notes after them.", "values": {"magnetic_order": "ferrimagnetic", "kind_of_order_is_decided_in_this_method": true, "net_moment_μB_per_formula_unit": 0.0, "site_moments_μB": {"Cu": 0.75, "Au": -0.41, "F2": -0.12}, "with_spin_orbit": {"sizes_of_spin_moments_μB": {"Cu": 0.75, "Au": 0.4}}, "without_it_on_the_same_k_points": {"sizes_of_spin_moments_μB": {"Cu": 0.75, "Au": 0.41}}, "list_of_orders": [{"order": "the ground state's order (spins opposed in all of the Au–Cu pairs at 3.74 Å, all at 3.80 Å and none of the Cu–Cu pairs at 5.21 Å)", "energy_meV_per_magnetic_atom": 0}, {"order": "spins opposed in all of the Au–Cu pairs at 3.74 Å, half at 3.80 Å and none of the Cu–Cu pairs at 5.21 Å", "energy_meV_per_magnetic_atom": 0.6}, {"order": "spins opposed in all of the Au–Cu pairs at 3.74 Å, none at 3.80 Å and none of the Cu–Cu pairs at 5.21 Å", "energy_meV_per_magnetic_atom": 1.0}]}, "structure": {"cell": {"a": 5.208, "b": 5.378, "c": 9.383, "beta": 125.91}, "sites": [["Cu", "2a", 0, 0, 0], ["Au", "2d", 0.5, 0, 0.5], ["F", "4e", 0.1333, 0.046, 0.2582], ["F", "4e", 0.2252, 0.7064, 0.0634], ["F", "4e", 0.3971, 0.1902, 0.0637]], "relaxed_in": "r²SCAN+U (U = 3 eV on Cu)", "starting_structure": "a calculated one from the Alexandria database"}, "ground_state": {"method": "r²SCAN+U", "program": "dft", "energy_above_hull_meV_per_atom": 34}, "notes_on_the_results": {"notes": ["By their coarse meshes of k-points, the list's energies can be several meV off.", "Another structure of this formula, one from OQMD in space group P-1, lies 6 meV per atom below the crystal.", "Spins are opposed in all of the Au–Cu pairs at 3.74 Å and in all at 3.80 Å.", "This is the lowest state found from 20 collinear starts. The list's distances and energies, per Cu or Au atom, are from rougher runs with fewer k-points, on the structure relaxed from parallel spins. Some spins of a parallel start turned over by themselves, so there is no relaxed parallel state to compare with. The list leaves out further states, from +3.9 up.", "The electrons with a U may settle in several states, and this is the lowest that a search found in this cell.", "The crystal has moments on Au, which has no U, and in our tests on such compounds the gap in r²SCAN+U was typically a third of HSE06's."]}}